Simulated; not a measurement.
{"formula": "Ca2PtScO6", "space_group": "P2_1/c", "property": "orbital make-up of the electronic states", "method": {"name": "r²SCAN, with Löwdin's projections of the states", "program": "our DFT code", "known_error": "In our tests on 61 crystals, our DFT code and VASP agreed within 0.05 eV on a centre and 1 point on a share nine times in ten, but another choice of orbitals often changes a share by 10 to 60% of itself, and typically moves a centre by 0.1 eV, or by 0.3 for an early metal's d and 0.7 for a metal's p."}, "notes": ["Our DFT code projects the states on free atoms' orbitals, made orthogonal by Löwdin's method, and our own script averages over energy, so counts and shares are approximate.", "A shell's centre is the mean energy of the middle 80% of its filled states, over all its element's atoms, and its marks are the means around their 10% and 90% points. Its count includes its share of the bonds, so a formally empty shell has one too.", "What a shell has below the lowest energy that is counted, as in the 2s bands of N, O and F, is left out, so its count can be short.", "Energies are from the Fermi level, and states are counted down to −12 eV. A shell may have gaps between its marks, so its centre is a mean and needn't be a level. Weight in a distant band can pull a mark far out, and the centre too.", "Densities of states are of both spins, and are converged to about 5%, except beside narrow peaks and in dips. Those at the Fermi level are averaged over about 0.1 eV, so beside a steep edge they take in its tail.", "The rest of the states lies in shells that aren't named, such as most elements' outer s, or in no orbital, as between the atoms. Most metals' empty p shells aren't projected on, so their neighbours' counts and shares take in part of that weight.", "The empty d shell of Ca is projected on for the shares, and not for the counts.", "The d shells of Ca and Sc are wide enough to take in part of the neighbours' states, so their weight in the filled states and at the Fermi level can be too high.", "These states are calculated without spin–orbit coupling, which would split Pt 5d.", "The remaining notes are on the crystal's structure and ground state.", "Without a U, r²SCAN can turn an insulating oxide or halide with moments into a metal.", "r²SCAN can give a metal moments that are too large, or that the real one lacks, and can choose the wrong order."], "caution": "The crystal's structure or ground state is in some doubt; see the notes after the results.", "structure": {"cell": {"a": 5.45, "b": 5.619, "c": 9.486, "beta": 124.8}, "sites": [["Ca", "4e", 0.2362, 0.0551, 0.7501], ["Pt", "2a", 0, 0, 0], ["Sc", "2d", 0.5, 0, 0.5], ["O", "4e", 0.1414, 0.2094, 0.4497], ["O", "4e", 0.2432, 0.6979, 0.4502], ["O", "4e", 0.3387, 0.0307, 0.2434]], "relaxed_in": "r²SCAN", "starting_structure": "a calculated one from the Alexandria database"}, "values": {"filled_shells": {"Pt 5d": {"electrons_per_atom": 7.3, "centre_eV": -4.52, "lower_mark_eV": -6.3, "upper_mark_eV": -0.4}, "Sc 3d": {"electrons_per_atom": 1.3, "centre_eV": -3.22, "lower_mark_eV": -6.0, "upper_mark_eV": -1.4}, "O 2p": {"electrons_per_atom": 5.1, "centre_eV": -2.78, "lower_mark_eV": -5.8, "upper_mark_eV": -0.9}}, "states_at_the_fermi_level_per_eV_per_atom": 0.43, "mean_states_per_eV_per_atom_in_ranges_from_the_fermi_level": {"−1.5 to 0 eV": 0.59, "−0.3 to 0 eV": 0.55, "0 to 0.3 eV": 0.31, "0 to 1.5 eV": 0.066}, "shares_at_the_fermi_level_percent": {"O 2p": 58, "Pt 5d": 36, "Ca 3d": 3, "Sc 3d": 1, "the rest": 3}, "states_at_the_fermi_level_per_eV_per_atom_of_its_element": {"Ca 3d": 0.055, "Pt 5d": 1.53, "Sc 3d": 0.034, "O 2p": 0.42}}, "ground_state": {"method": "r²SCAN", "program": "our DFT code", "energy_above_hull_meV_per_atom": 17, "magnetic_order": "ferromagnetic"}, "notes_on_the_results": {"notes": ["Within 1.5 eV of the Fermi level the density of states, per eV and atom and averaged over about 0.1 eV, is highest (1.28) at −1.45 eV. It stays above half of that from −2.93 to −1.18 eV, which reaches beyond those 1.5 eV. Within 1.5 eV of the Fermi level it is lowest (0.000) at +1.45 eV.", "The remaining notes are on the crystal's structure and ground state.", "The moments vanish in a run with spin–orbit coupling, so the magnetic order that is given may exist only without it."]}, "run_times": {"this_property": ["Our DFT code, r²SCAN single point with density of states, 2 runs (20 atoms, 245 k-points, 1,296-point k-mesh for the density of states, spin-polarised): 2.2 to 3.0 min each on 16 vCPUs (AMD EPYC).", "Of these, the runs added for the analysis of the shells (methods run: r²SCAN) used 47 vCPU-minutes.", "Of these, the runs added for the analysis of the Fermi level (methods run: r²SCAN) used 35 vCPU-minutes.", "A calculation may also rest on runs that weren't added for it."]}}